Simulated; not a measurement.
{"formula": "Y3Ni2Sn4", "space_group": "C2/m", "property": "orbital make-up of the electronic states", "method": {"name": "r²SCAN, with Löwdin's projections of the states", "program": "our DFT code", "known_error": "In our tests on 61 crystals, our DFT code and VASP agreed within 0.05 eV on a centre and 1 point on a share nine times in ten, but another choice of orbitals often changes a share by 10 to 60% of itself, and typically moves a centre by 0.1 eV, or by 0.3 for an early metal's d and 0.7 for a metal's p."}, "notes": ["Our DFT code projects the states on free atoms' orbitals, made orthogonal by Löwdin's method, and our own script averages over energy, so counts and shares are approximate.", "A shell's centre is the mean energy of the middle 80% of its filled states, over all its element's atoms, and its marks are the means around their 10% and 90% points. Its count includes its share of the bonds, so a formally empty shell has one too.", "Energies are from the Fermi level, and states are counted down to −12 eV, or −17 for Y 4d, Sn 5s and Sn 5p. A shell may have gaps between its marks, so its centre is a mean and needn't be a level. Weight in a distant band can pull a mark far out, and the centre too.", "Densities of states are of both spins, and are converged to about 5%, except beside narrow peaks and in dips. Those at the Fermi level are averaged over about 0.1 eV, so beside a steep edge they take in its tail.", "The rest of the states lies in shells that aren't named, such as most elements' outer s, or in no orbital, as between the atoms. Most metals' empty p shells aren't projected on, so their neighbours' counts and shares take in part of that weight.", "The d shell of Y is wide enough to take in part of the neighbours' states, so its weight in the filled states and at the Fermi level can be too high.", "These states are calculated without spin–orbit coupling, which would split Sn 5p."], "caution": "The crystal's structure or ground state is in some doubt; see the notes after the results.", "values": {"filled_shells": {"Y 4d": {"electrons_per_atom": 2.1, "centre_eV": -2.14, "lower_mark_eV": -6.6, "upper_mark_eV": -0.3}, "Ni 3d": {"electrons_per_atom": 8.9, "centre_eV": -1.6, "lower_mark_eV": -2.7, "upper_mark_eV": -0.7}, "Sn 5s": {"electrons_per_atom": 1.4, "centre_eV": -7.79, "lower_mark_eV": -9.6, "upper_mark_eV": -4.0}, "Sn 5p": {"electrons_per_atom": 3.0, "centre_eV": -2.67, "lower_mark_eV": -5.7, "upper_mark_eV": -0.6}}, "states_at_the_fermi_level_per_eV_per_atom": 0.45, "mean_states_per_eV_per_atom_in_ranges_from_the_fermi_level": {"−1.5 to 0 eV": 1.14, "−0.3 to 0 eV": 0.66, "0 to 0.3 eV": 0.36, "0 to 1.5 eV": 0.39}, "shares_at_the_fermi_level_percent": {"Y 4d": 37, "Sn 5p": 30, "Ni 3d": 27, "Sn 5s": 1, "the rest": 5}, "states_at_the_fermi_level_per_eV_per_atom_of_its_element": {"Y 4d": 0.51, "Ni 3d": 0.54, "Sn 5s": 0.014, "Sn 5p": 0.3}}, "structure": {"cell": {"a": 11.27, "b": 4.497, "c": 8.558, "beta": 103.92}, "sites": [["Y", "2a", 0, 0, 0], ["Y", "4i", 0.3508, 0, 0.3408], ["Ni", "4i", 0.4063, 0, 0.7206], ["Sn", "4i", 0.0739, 0, 0.3838], ["Sn", "4i", 0.2798, 0, 0.9156]], "relaxed_in": "r²SCAN", "starting_structure": "a guess, made by putting other elements into a known structure and scaling its cell"}, "ground_state": {"method": "r²SCAN", "program": "our DFT code", "energy_above_hull_meV_per_atom": 89, "magnetic_order": "none"}, "notes_on_the_results": {"notes": ["Within 1.5 eV of the Fermi level the density of states, per eV and atom and averaged over about 0.1 eV, is highest (2.41) at −1.45 eV. It stays above half of that from −2.03 to −1.07 eV, which reaches beyond those 1.5 eV. Within 1.5 eV of the Fermi level it is lowest (0.24) at +1.40 eV.", "The remaining notes are on the crystal's structure and ground state.", "Started from a learned potential's guess instead, DFT relaxes the crystal into another form, with space group C2/m and 22.60 Å³ per atom, which is 80 meV per atom lower.", "Another structure of this formula, one from Alexandria in space group C2/m too but with its atoms arranged differently, lies 80 meV per atom below the crystal."]}, "run_times": {"this_property": ["Our DFT code, r²SCAN single point with density of states (9 atoms, 405 k-points, 2,048-point k-mesh for the density of states): 29 s on 16 vCPUs (AMD EPYC)."]}}